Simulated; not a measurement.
{"formula": "BaBe2SnCl8", "space_group": "R-3", "property": "electric field gradients and quadrupole couplings", "method": {"name": "r²SCAN+rVV10", "program": "dft", "known_error": "In our tests on 74 crystals, 83 quadrupole couplings of various elements lay typically 10% from the measured ones, and within 25% four times in five, though small ones can be far off."}, "notes": ["The gradients are for atoms at rest. Vzz is the tensor's principal value of largest size. A coupling is the size of eQVzz/h, for the isotope's tabulated quadrupole moment Q (Stone, IAEA, INDC(NDS)-0833, 2021). A site's number counts its element's sites in the structure's order.", "Spin–orbit coupling is left out, which can move the gradients at and beside Sn. In our tests it moved some heavy elements' by next to nothing, and Bi's in Bi₂Se₃ by over half.", "The remaining notes are on the crystal's structure and ground state.", "The gap of a halide in r²SCAN+rVV10 is typically 25 to 35% too narrow, by our tests.", "With spin–orbit coupling a gap in r²SCAN+rVV10 is usually too narrow, so it needn't be nearer the real one than the gap without."], "caution": "Some of these results are doubtful; see the notes after them.", "values": {"sites": {"Ba": {"Vzz_1e21_V_per_m2": -4.04, "asymmetry": 0.0, "isotope": "137Ba", "quadrupole_coupling_size_MHz": 23.0, "highest_NQR_line_MHz": 11.5}, "Be": {"Vzz_1e21_V_per_m2": -0.079, "asymmetry": 0.0, "isotope": "9Be", "quadrupole_coupling_size_MHz": 0.102, "highest_NQR_line_MHz": 0.051}, "Sn": {"Vzz_1e21_V_per_m2": -1.43, "asymmetry": 0.0}, "Cl1": {"Vzz_1e21_V_per_m2": 6.46, "asymmetry": 0.0, "Vzz_axis": "along c (towards a neighbouring Be)", "isotope": "35Cl", "quadrupole_coupling_size_MHz": 12.8, "highest_NQR_line_MHz": 6.38}, "Cl2": {"Vzz_1e21_V_per_m2": 8.49, "asymmetry": 0.98, "isotope": "35Cl", "quadrupole_coupling_size_MHz": 16.8, "highest_NQR_line_MHz": 9.64}}}, "structure": {"cell": {"a": 6.132, "c": 26.258}, "sites": [["Ba", "3a", 0, 0, 0], ["Be", "6c", 0, 0, 0.2555], ["Sn", "3b", 0, 0, 0.5], ["Cl", "6c", 0, 0, 0.3317], ["Cl", "18f", 0.0031, 0.3762, 0.4359]], "relaxed_in": "r²SCAN+rVV10", "starting_structure": "a calculated one from the Alexandria database"}, "ground_state": {"method": "r²SCAN+rVV10", "program": "dft", "energy_above_hull_meV_per_atom": 22, "magnetic_order": "none"}, "notes_on_the_results": {"notes": ["By Löwdin's projections, Cl1's p orbital along the axis of Vzz holds 1.71 electrons, and the two across it 1.85 each on average; Cl2's p orbital along the axis of Vzz holds 1.68 electrons, and the two across it 1.85 each on average. These counts move charge from anions to cations, so they compare only between sites with like neighbours, and to about 0.03 electron. In our tests an imbalance of under 0.2 electron followed the gradient poorly.", "Where the asymmetry is near 1, Vzz's sign and axis say little."]}, "run_times": {"this_property": ["r²SCAN+rVV10 single point with electric field gradients (12 atoms, 196 k-points): 10 s on 16 vCPUs (Intel Xeon).", "r²SCAN+rVV10 single point (12 atoms, 196 k-points): 9 s on 16 vCPUs (Intel Xeon).", "Together these used 5.1 vCPU-minutes."]}}